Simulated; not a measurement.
{"formula": "Hf2Ni2Ga", "space_group": "Cmmm", "property": "Bader charges", "method": {"name": "r²SCAN, with Bader's analysis of the density", "program": "our DFT code", "known_error": "In our tests on over 100 crystals, our DFT code's and VASP's mean charges of an element differed by 0.01 e in the median, and by about 0.3 e at most, in perchlorates, where our DFT code's match a calculation with all the electrons."}, "notes": ["A Bader charge is not an oxidation state: in a salt it's usually smaller, and in an alloy it also counts how the atoms share the space.", "Our own script averages the atoms' charges, and gives any maximum of the density on a bond between two like atoms of a non-metal or metalloid to those atoms.", "Electrons between the atoms, as in an electride, count as an atom's unless the density has a maximum there.", "The values leave out spin–orbit coupling."], "caution": "The crystal's structure or ground state is in some doubt; see the notes after the results.", "structure": {"cell": {"a": 3.888, "b": 12.696, "c": 3.224}, "sites": [["Hf", "4i", 0, 0.1362, 0], ["Ni", "4j", 0, 0.3086, 0.5], ["Ga", "2c", 0.5, 0, 0.5]], "relaxed_in": "r²SCAN", "starting_structure": "a calculated one from the Alexandria database"}, "values": {"mean_charges_e": {"Hf": 1.49, "Ni": -1.17, "Ga": -0.65}, "mean_basin_volumes_Å3": {"Hf": 14.6, "Ni": 15.3, "Ga": 19.9}}, "ground_state": {"method": "r²SCAN", "program": "our DFT code", "energy_above_hull_meV_per_atom": 65, "magnetic_order": "none"}, "notes_on_the_results": {"notes": ["The remaining notes are on the crystal's structure and ground state.", "Another structure of this formula, one built by analogy with a form of Hf₂Ni₂In, in space group P4/mbm, lies 32 meV per atom below the crystal."]}, "run_times": {"this_property": ["Our DFT code, r²SCAN single point with Bader charges (5 atoms, 1,188 k-points): 29 s on 4 vCPUs (Intel Xeon)."]}}